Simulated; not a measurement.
{"formula": "La3Rh2Sn4", "space_group": "C2/m", "property": "orbital make-up of the electronic states", "method": {"name": "r²SCAN, with Löwdin's projections of the states", "program": "our DFT code", "known_error": "In our tests on 61 crystals, our DFT code and VASP agreed within 0.05 eV on a centre and 1 point on a share nine times in ten, but another choice of orbitals often changes a share by 10 to 60% of itself, and typically moves a centre by 0.1 eV, or by 0.3 for an early metal's d and 0.7 for a metal's p."}, "notes": ["Our DFT code projects the states on free atoms' orbitals, made orthogonal by Löwdin's method, and our own script averages over energy, so counts and shares are approximate.", "A shell's centre is the mean energy of the middle 80% of its filled states, over all its element's atoms, and its marks are the means around their 10% and 90% points. Its count includes its share of the bonds, so a formally empty shell has one too.", "Energies are from the Fermi level, and states are counted down to −12 eV, or −17 for La 5d, Sn 5s and Sn 5p. A shell may have gaps between its marks, so its centre is a mean and needn't be a level. Weight in a distant band can pull a mark far out, and the centre too.", "Densities of states are of both spins, and are converged to about 5%, except beside narrow peaks and in dips. Those at the Fermi level are averaged over about 0.1 eV, so beside a steep edge they take in its tail.", "The rest of the states lies in shells that aren't named, such as most elements' outer s, or in no orbital, as between the atoms. Most metals' empty p shells aren't projected on, so their neighbours' counts and shares take in part of that weight.", "The d shell of La is wide enough to take in part of the neighbours' states, so its weight in the filled states and at the Fermi level can be too high.", "The f shell of La is empty in the free atom, so its count is mixed in from other states, and its weight in the filled states and at the Fermi level depends much on the projection.", "These states are calculated without spin–orbit coupling, which would split Sn 5p."], "values": {"filled_shells": {"La 5d": {"electrons_per_atom": 2.1, "centre_eV": -2.08, "lower_mark_eV": -6.5, "upper_mark_eV": -0.3}, "La 4f": {"electrons_per_atom": 0.2, "centre_eV": -1.53, "lower_mark_eV": -4.3, "upper_mark_eV": -0.2}, "Rh 4d": {"electrons_per_atom": 8.4, "centre_eV": -2.36, "lower_mark_eV": -3.7, "upper_mark_eV": -1.0}, "Sn 5s": {"electrons_per_atom": 1.4, "centre_eV": -7.46, "lower_mark_eV": -8.7, "upper_mark_eV": -3.9}, "Sn 5p": {"electrons_per_atom": 2.7, "centre_eV": -2.37, "lower_mark_eV": -4.6, "upper_mark_eV": -0.6}}, "states_at_the_fermi_level_per_eV_per_atom": 0.6, "mean_states_per_eV_per_atom_in_ranges_from_the_fermi_level": {"−1.5 to 0 eV": 0.73, "−0.3 to 0 eV": 0.67, "0 to 0.3 eV": 0.54, "0 to 1.5 eV": 0.59}, "shares_at_the_fermi_level_percent": {"La 5d": 48, "Sn 5p": 23, "Rh 4d": 18, "La 4f": 4, "Sn 5s": 2, "the rest": 5}, "states_at_the_fermi_level_per_eV_per_atom_of_its_element": {"La 5d": 0.86, "La 4f": 0.069, "Rh 4d": 0.48, "Sn 5s": 0.028, "Sn 5p": 0.31}}, "structure": {"cell": {"a": 11.863, "b": 4.639, "c": 8.948, "beta": 106.4}, "sites": [["La", "2a", 0, 0, 0], ["La", "4i", 0.3731, 0, 0.3139], ["Rh", "4i", 0.3003, 0, 0.6197], ["Sn", "4i", 0.0958, 0, 0.3935], ["Sn", "4i", 0.2925, 0, 0.9194]], "relaxed_in": "r²SCAN", "starting_structure": "a calculated one from the Alexandria database"}, "ground_state": {"method": "r²SCAN", "program": "our DFT code", "energy_above_hull_meV_per_atom": 30, "magnetic_order": "none"}, "notes_on_the_results": {"notes": ["Within 1.5 eV of the Fermi level the density of states, per eV and atom and averaged over about 0.1 eV, is highest (0.94) at −0.75 eV. Within 1.5 eV of the Fermi level it is lowest (0.50) at +0.85 eV."]}, "run_times": {"this_property": ["Our DFT code, r²SCAN single point with density of states (9 atoms, 256 k-points, 1,800-point k-mesh for the density of states): 55 s on 16 vCPUs (AMD EPYC)."]}}